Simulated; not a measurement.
{"formula": "SrCa14Mg", "space_group": "P4/mmm", "property": "relaxed structure and formation energy", "method": {"name": "r²SCAN", "program": "dft", "known_error": "On alloys and other crystals with few anions or none in our tests, it missed measured formation enthalpies by 0.05 eV per atom and volumes by 1.5% on average. Its competing phases and elements may have used any of our builds. Put on one zero, their energies agreed within 0.13 meV per atom in nine of ten, but about one magnetic run in fifty ended in another state."}, "notes": ["A learned potential took the relaxation's first steps, and DFT finished it. No distortion of lower symmetry was looked for, except any that an order of spins or orbitals brings, so the crystal may be unstable against one.", "The hull is built from a list of measured and predicted phases of these elements, in the same method. Most of those were relaxed by a learned potential and then loosely by DFT, which in a few left the potential's cell as it was.", "The states at the Fermi level are averaged over about 0.1 eV.", "A label such as Ca1 counts that element's sites, in the structure's order.", "The formation energy is relative to fcc Sr (ferromagnetic in r²SCAN, unlike the real metal; the moments lower that metal by about 8 meV per Sr atom), fcc Ca and hcp Mg.", "Our list of phases has no other structure of this formula, so none was compared."], "values": {"formation_energy_eV_per_atom": 0.019, "energy_above_hull_meV_per_atom": 32, "cohesive_energy_eV_per_atom": 2.02, "band_gap_eV": 0.0, "states_at_fermi_level_per_eV_per_atom": 1.11, "unenhanced_sommerfeld_coefficient_mJ_per_K2_per_mol_of_atoms": 2.62, "density_g_per_cm3": 1.65, "volume_Å3_per_atom": 42.38, "magnetic_order": "none", "dimensions_of_bonding": 3, "is_polar": false, "nearest_neighbours_Å": {"Ca–Mg": 3.8, "Ca–Ca": 3.83, "Sr–Ca": 3.93}, "neighbours": {"Sr": "12 Ca (8 at 3.93 and 4 at 3.95 Å) [cuboctahedron]", "Ca1": "12 Ca (4 at 3.95 and 8 at 3.99 Å) [cuboctahedron]", "Ca2": "12 Ca (8 at 3.87 and 4 at 3.95 Å) [cuboctahedron]", "Ca3": "12 Ca (8 at 3.93 and 4 at 3.95 Å) [cuboctahedron]", "Ca4": "8 Ca at 3.86 Å, 2 Sr at 3.95 Å and 2 Mg at 3.95 Å [cuboctahedron]", "Ca5": "1 Mg at 3.80 Å, 10 Ca at 3.83 to 4.07 Å and 1 Sr at 3.93 Å [cuboctahedron]", "Mg": "12 Ca (8 at 3.80 and 4 at 3.95 Å) [cuboctahedron]"}, "lowest_mixture_of_other_formulas": [{"formula": "Ca", "share_of_atoms": 0.844}, {"formula": "CaMg2", "space_group": "P6_3/mmc", "share_of_atoms": 0.094, "formation_energy_eV_per_atom": -0.131, "structure_is_from": "the Materials Project"}, {"formula": "Sr", "share_of_atoms": 0.062}], "energy_above_that_mixture_meV_per_atom": 32}, "structure": {"cell": {"a": 7.897, "c": 10.873}, "sites": [["Sr", "1a", 0, 0, 0], ["Ca", "1b", 0, 0, 0.5], ["Ca", "1d", 0.5, 0.5, 0.5], ["Ca", "2e", 0, 0.5, 0.5], ["Ca", "2f", 0, 0.5, 0], ["Ca", "8r", 0.2576, 0.2576, 0.2456], ["Mg", "1c", 0.5, 0.5, 0]], "relaxed_in": "r²SCAN", "before_relaxation": {"source": "a calculated one from the Alexandria database", "space_group": "P4/mmm", "cell": {"a": 7.868, "c": 10.668}, "sites": [["Sr", "1a", 0, 0, 0], ["Ca", "1b", 0, 0, 0.5], ["Ca", "1d", 0.5, 0.5, 0.5], ["Ca", "2e", 0, 0.5, 0.5], ["Ca", "2f", 0, 0.5, 0], ["Ca", "8r", 0.2572, 0.2572, 0.2461], ["Mg", "1c", 0.5, 0.5, 0]]}}, "notes_on_the_results": {"notes": ["The relaxed crystal is itself among the listed phases, one from Alexandria.", "No moments survive from a start with parallel spins. The first, coarse run had moments, which died in the relaxation."]}, "run_times": {"relaxation_and_ground_state": ["The learned potential PET-MAD, first guess at the structure, which DFT may not use (16 atoms): 12 s on 4 vCPUs (AMD EPYC).", "r²SCAN single point, 2 runs (16 atoms): 17 s (64 k-points, light settings) and 44 s (3×3×3 k-mesh, spin-polarised) on 4 vCPUs (AMD EPYC).", "r²SCAN single point (16 atoms, 64 k-points, spin-polarised, light settings): 17 s on 16 vCPUs (AMD EPYC).", "r²SCAN relaxation, 3 runs (16 atoms): from 19 s (360 k-points, 2 steps) to 48 s (64 k-points, spin-polarised, 5 steps) on 16 vCPUs (AMD EPYC), summing to 1.8 min.", "r²SCAN single point with band energies (16 atoms, 64 k-points, bands at 58 k-points): 19 s on 16 vCPUs (AMD EPYC).", "Together these used 43 vCPU-minutes."]}}